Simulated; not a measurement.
{"material": "amorphous C₆₀B₃₀H₁₀ at 1.807 g/cm³", "nominal_atomic_percent": {"B": 30.0, "C": 60.0, "H": 10.0}, "how_its_cells_were_made": "Learned potentials (NEPs) cooled 6 melts of about 110 atoms (starting temperature 3700 to 4000 K) at 8 to 35 K/ps, at the stated density. Of several coolings of each, the amorphous one of lowest energy was annealed by the learned potential PET-MAD. The amorphous ones were 6 from NEP89. VASP, in r²SCAN+rVV10 without spin, then relaxed each glass's atoms at 0 K. Springs hindered gas molecules from forming while it was hot. The density is an input. So fast a quench leaves far more dangling bonds than a real film has, and the composition may really crystallise or unmix.", "cell": "Number 2 of 6. One cell's values scatter about the glass's.", "atoms_in_the_cell": {"B": 33, "C": 66, "H": 11}, "structure": {"method": "A learned potential's quench, last relaxed in r²SCAN+rVV10 by our DFT code.", "cubic_cell_side_angstrom": 10.217, "positions_angstrom": {"B": [[3.17, 1.74, 7.8], [1.6, 3.97, 7.7], [1.96, 6.23, 5.1], [4.41, 5.74, 2.73], [5.81, 5.08, 4.37], [0.22, 4.91, 5.49], [7.98, 1.27, 0.39], [5.49, 0.24, 7.65], [9.32, 3.41, 9.9], [7.66, 3.54, 1.35], [0.2, 8.86, 3.53], [1.28, 3.92, 3.55], [5.4, 3.5, 1.89], [4.36, 1.32, 3.34], [3.7, 10.17, 4.01], [9.63, 4.93, 7.34], [2.76, 7.22, 1.31], [5.91, 1.09, 5.99], [8.15, 3.32, 3.73], [2.97, 2.06, 1.57], [8.9, 8.08, 4.98], [4.86, 1.69, 9.74], [3.53, 8.04, 5.6], [9.17, 0.88, 3.9], [3.63, 10.16, 0.76], [1.68, 1.34, 3.92], [2.99, 10.06, 2.34], [6.95, 5.58, 2.86], [2.04, 5.37, 2.78], [8.21, 7.81, 2.3], [8.19, 9.13, 9.74], [6.57, 8.87, 5.42], [10.0, 6.13, 3.37]], "C": [[1.02, 5.48, 4.1], [6.84, 0.57, 8.4], [7.22, 2.92, 4.89], [9.85, 2.39, 2.02], [4.79, 2.09, 6.08], [3.34, 1.74, 6.17], [8.05, 10.0, 0.81], [5.48, 9.73, 6.2], [1.59, 4.26, 1.84], [3.17, 6.49, 2.61], [8.98, 7.06, 6.13], [1.86, 2.78, 4.41], [4.61, 2.17, 2.16], [5.5, 6.5, 4.95], [0.25, 3.81, 2.28], [2.05, 5.37, 8.08], [6.38, 7.56, 4.47], [0.46, 1.0, 1.88], [9.42, 4.96, 9.97], [3.73, 7.13, 0.08], [8.72, 7.66, 7.37], [4.22, 0.79, 8.6], [3.63, 4.14, 5.63], [9.45, 5.02, 2.29], [5.5, 4.81, 2.79], [10.05, 0.04, 2.93], [2.07, 7.81, 5.18], [4.33, 1.31, 0.92], [4.27, 6.66, 5.58], [0.44, 3.82, 6.69], [7.81, 9.7, 8.34], [8.21, 9.01, 7.2], [3.54, 9.92, 9.39], [3.01, 7.55, 9.08], [2.44, 6.49, 8.4], [8.69, 7.01, 0.93], [8.15, 9.36, 5.66], [9.29, 5.6, 8.7], [3.11, 0.34, 5.62], [9.25, 5.7, 0.94], [2.74, 2.95, 5.44], [2.36, 3.43, 0.9], [7.09, 7.08, 3.31], [8.57, 7.64, 9.87], [1.93, 1.08, 2.37], [2.32, 3.13, 9.85], [7.87, 9.34, 2.0], [2.35, 2.8, 8.54], [9.45, 7.61, 3.49], [4.1, 9.49, 5.63], [1.44, 8.9, 4.56], [9.38, 5.74, 6.09], [7.24, 1.54, 5.4], [6.04, 2.69, 9.58], [8.77, 2.52, 0.9], [9.12, 2.24, 3.29], [6.98, 1.51, 9.43], [6.17, 3.82, 5.17], [4.95, 3.45, 5.8], [2.95, 8.87, 8.68], [6.27, 3.62, 0.59], [8.86, 6.96, 8.65], [1.99, 0.05, 4.77], [3.32, 5.52, 5.55], [8.22, 0.55, 5.09], [8.02, 4.5, 2.63]], "H": [[0.38, 0.6, 0.86], [6.24, 4.68, 0.29], [4.62, 7.73, 0.29], [4.06, 6.09, 10.21], [3.04, 7.2, 3.43], [7.37, 9.9, 2.8], [1.69, 7.75, 1.25], [5.98, 3.27, 8.65], [0.1, 2.79, 6.53], [9.49, 2.87, 8.85], [2.58, 9.07, 7.68]]}}, "density": {"method": "It's an input.", "g_per_cm3": 1.81}, "pressure": {"method": "The static pressure at that density, in r²SCAN+rVV10 by our DFT code.", "known_error": "It was within 1.5 GPa of VASP's in 19 films. It depends on the quench, and isn't a prediction of a deposited film's stress.", "gpa": -3.1}, "thermal_conductivity": {"method": "Calculated by the harmonic theory of Allen and Feldman, in r²SCAN+rVV10 without spin, by our plane-wave PAW DFT code. That relaxed the cell's atoms again at its volume, to 0.003 eV/Å, and found its force constants by perturbation theory, at 500 eV and the k-point (¼, ¼, ¼). They were interpolated to 4×4×4 wavevectors. The long-ranged forces of the Born charges are left out in this cell, where the filled and empty levels at that k-point, which may be a defect's, lie within 0.5 eV, and the levels there are smeared by 0.05 eV. A mode's diffusivity sums its couplings to the others by the heat flux, and we gave that sum's delta function a Gaussian's standard deviation of 2.3 meV, which is four spacings of the lower half of the modes. The modes have Bose–Einstein statistics, and the structure is frozen at every temperature. Anharmonicity, the long free paths of sound waves, any electrons' heat and a film's interfaces are left out.", "known_error": "It failed its check, and can read far too low. For 17 films of silicon nitride, silicon and carbon at room temperature, it gave a median 0.7 of the measured value, and 0.4 to 1.0 for eight in ten. It told them apart no better than one constant does. Hydrogenated silicon came out at a third of the measured value, and a bulk diamond-like carbon at under a tenth. Three carbon films read 0.8 to 1.5 at room temperature, and 0.4 to 0.9 at 100 K.", "cautions": ["Some of these results are doubtful; see the notes after them."], "at_300_k_w_per_m_k": 1.26, "along_x_y_and_z_at_300_k_w_per_m_k": [0.95, 1.75, 1.1], "by_temperature_w_per_m_k": {"100 K": 0.354, "150 K": 0.614, "200 K": 0.865, "250 K": 1.08, "300 K": 1.26, "400 K": 1.53, "500 K": 1.7, "600 K": 1.81}, "notes_on_the_results": {"cautions": ["In this cell, halving or doubling the Gaussian changes the value at 100 K by 11%."]}}, "run_times": ["r²SCAN+rVV10 relaxation, perturbation theory and Allen–Feldman sums in our DFT code (110 atoms): 447 s on 16 vCPUs (AMD EPYC)."]}